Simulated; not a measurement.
{"formula": "ScZrRhZn", "space_group": "P4mm", "property": "plasma frequency and Fermi velocity", "method": {"name": "r²SCAN", "program": "The DFT code and BoltzTraP2 26.3.1", "known_error": "In our tests on 28 metals, its plasma frequencies missed the measured ones by 13% in the median and were mostly too high, most of all in the magnets Fe and FeSn, at 1.7 and 2.6 times the measured."}, "notes": ["BoltzTraP2 interpolated the bands from 256 irreducible k-points. The sums over the Fermi surface are at 300 K, without spin–orbit coupling. The plasma frequency is Drude's, unscreened. All electrons are taken to have one mean free path λ, which isn't calculated. Correlations that make electrons heavier are left out."], "structure": {"cell": {"a": 3.259, "c": 6.684}, "sites": [["Sc", "1a", 0, 0, 0], ["Zr", "1a", 0, 0, 0.487], ["Rh", "1b", 0.5, 0.5, 0.2423], ["Zn", "1b", 0.5, 0.5, 0.7458]], "relaxed_in": "r²SCAN", "starting_structure": "a calculated one from the Alexandria database"}, "values": {"plasma_frequency_eV": 3.82, "rms_fermi_velocity_1e5_m_per_s": 4.03, "resistivity_times_mean_free_path_1e-16_ohm_m2": 15.6, "lowest_plasma_frequency_eV": 3.14, "highest_plasma_frequency_eV": 4.11, "resistivity_times_mean_free_path_along_best_axis_1e-16_ohm_m2": 13.9, "resistivity_times_mean_free_path_along_worst_axis_1e-16_ohm_m2": 20.4}, "ground_state": {"method": "r²SCAN", "program": "dft", "energy_above_hull_meV_per_atom": 60, "magnetic_order": "none"}, "notes_on_the_results": {"notes": ["The plasma frequency is 4.11 eV in the ab plane and 3.14 along c, with a root mean square of 3.82. On their own k-mesh, these sums have 0.61 states per eV and atom at the Fermi level.", "The resistivity times λ is 13.9 × 10⁻¹⁶ Ω m² in the ab plane and 20.4 along c, with a harmonic mean of 15.6."]}, "run_times": {"this_property": ["r²SCAN single point with band energies, 3 runs (4 atoms, 576 k-points): from 11 s (bands at 108 k-points) to 20 s (bands at 320 k-points) on 4 vCPUs (AMD EPYC), summing to 47 s.", "BoltzTraP2, band interpolation and Boltzmann transport, 2 runs (4 atoms, 4 bands): 5 s (108 irreducible k-points) and 5 s (256 irreducible k-points) on 4 vCPUs (AMD EPYC).", "Together these used 3.8 vCPU-minutes."]}}